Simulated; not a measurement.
{"formula": "C16H18N4S2", "space_group": "P2_1/c", "property": "Bader charges", "method": {"name": "r²SCAN+rVV10, with Bader's analysis of the density", "program": "our DFT code", "known_error": "In our tests on over 100 crystals, our DFT code's and VASP's mean charges of an element differed by 0.01 e in the median, and by about 0.3 e at most, in perchlorates, where our DFT code's match a calculation with all the electrons."}, "notes": ["Sites are numbered by element in the order of the structure's list, and are given only where an element's atoms differ by 0.05 e or more.", "A Bader charge is not an oxidation state: in a salt it's usually smaller, and in an alloy it also counts how the atoms share the space.", "Our own script averages the atoms' charges, and gives any maximum of the density on a bond between two like atoms of a non-metal or metalloid to those atoms.", "The remaining notes are on the crystal's structure and ground state.", "In a crystal of molecules, the gap in r²SCAN+rVV10 was typically 35 to 45% narrower than by G₀W₀ in our tests."], "structure": {"cell": {"a": 10.444, "b": 5.965, "c": 13.055, "beta": 104.67}, "sites": [["C", "4e", 0.0431, 0.1954, 0.092], ["C", "4e", 0.0762, 0.0827, 0.1884], ["C", "4e", 0.1411, 0.1882, 0.5601], ["C", "4e", 0.2061, 0.0945, 0.2487], ["C", "4e", 0.2694, 0.1856, 0.6257], ["C", "4e", 0.3743, 0.6904, 0.1373], ["C", "4e", 0.3758, 0.051, 0.5964], ["C", "4e", 0.4428, 0.5685, 0.5097], ["H", "4e", 0.003, -0.012, 0.2162], ["H", "4e", 0.0575, 0.6897, 0.4571], ["H", "4e", 0.1199, 0.1011, 0.4847], ["H", "4e", 0.2362, 0.0085, 0.3245], ["H", "4e", 0.2756, 0.7373, 0.6083], ["H", "4e", 0.3596, 0.0463, 0.5104], ["H", "4e", 0.4004, 0.691, 0.2237], ["H", "4e", 0.4383, 0.1594, 0.8476], ["H", "4e", 0.4727, 0.1253, 0.631], ["N", "4e", 0.3012, 0.2078, 0.2189], ["N", "4e", 0.4678, 0.6691, 0.6029], ["S", "4e", 0.2985, 0.5851, 0.4185]], "relaxed_in": "r²SCAN+rVV10", "starting_structure": "a measured one from the Crystallography Open Database"}, "values": {"mean_charges_e": {"C": 0.21, "H": 0.11, "N": -1.31, "S": 0.02}, "charges_of_unlike_sites_e": {"C1": -0.05, "C2": -0.05, "C3": -0.04, "C4": 0.54, "C5": 0.57, "C6": 0.38, "C7": 0.02, "C8": 0.28, "H1": 0.07, "H2": 0.08, "H3": 0.06, "H4": 0.06, "H5": 0.06, "H6": 0.03, "H7": 0.06, "H8": 0.5, "H9": 0.03}, "mean_basin_volumes_Å3": {"C": 9.8, "H": 6.2, "N": 13.8, "S": 30.1}}, "ground_state": {"method": "r²SCAN+rVV10", "program": "our DFT code", "energy_above_hull_meV_per_atom": 184, "magnetic_order": "none"}, "notes_on_the_results": {"notes": ["The basins leave out 3% of the cell, where the density is under 0.001 electrons per bohr³.", "The remaining notes are on the crystal's structure and ground state.", "Its volume ends 6% smaller than in the measured structure from which it began. The calculation leaves out thermal and zero-point expansion."]}, "run_times": {"this_property": ["Our DFT code, r²SCAN+rVV10 single point with Bader charges (80 atoms, 48 k-points): 33 s on 16 vCPUs (AMD EPYC)."]}}